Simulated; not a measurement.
{"material": "amorphous Hf₀.₇Ta₀.₃O₂.₁₅ on Si", "family": "amorphous insulators on silicon, germanium and other cubic channels", "design": {"channel": "Si", "host": "Hf", "guest": "Ta", "share": 0.3, "nitrogen": 0}, "what": "one periodic stack of amorphous Hf₀.₇Ta₀.₃O₂.₁₅ and Si(001), with two interfaces", "formula": "Hf24Ta10O89Si88", "method": "A stack is periodic, with two abrupt interfaces on Si(001), and has no native oxide, interlayer, hydrogen or fixed charge. The insulator has just enough extra anions to take the electrons of the faces' cut bonds. The insulator was melted and quenched between the faces by the learned potential PET-MAD, with every mass set to 25 u, under restraints that keep the channel whole, its back bonds free of anions, the anions apart and the film unpolarised. Then r²SCAN relaxed it for up to about eight steps at one k-point, with the channel's inner planes held, and lined up the two sides by the potentials at their atoms. The insulator's edges are medians over 6 cells of the glass alone, which PET-MAD quenched and r²SCAN relaxed. They are from PBE0 with 1/ε∞ of exact exchange, in one snapshot of PET-MAD's zero-point and 300 K vibrations. The channel's edges are HSE06's at r²SCAN's lattice, with the valence edge raised as spin–orbit coupling raises r²SCAN's. The code is our DFT code, but for the channel's lattice and spin–orbit shift and the glass's ε∞, which are VASP's.", "check_against_measurements": {"summary": "This method failed its check, against internal photoemission from one group on 12 channels and photoemission from seven groups on silicon. Between channels, a change in the insulator's conduction edge over the channel's valence edge was 0.68 eV off (root mean square), where 0.5 was allowed and predicting no change gives 0.70. A change of insulator was 0.69 eV off for electrons, against 0.64, and 0.87 for holes, against 0.92. Without silica, both were about twice as far off as predicting no change. Against internal photoemission, the conduction edges of insulators other than silica lay 0.5 eV too low on silicon, on average, and 0.5 eV too high on germanium. Barriers for holes were 0.7 eV too high on average, and Al₂O₃'s and HfO₂'s on silicon 0.9 to 2.3 eV too high. Nine of the alloy channels weren't compared, SiGe among them. The channel's gap, which the barrier for electrons subtracts, is unchecked, as are the density, the permittivity and the bonds.", "properties": {}}, "caveats": ["The potential feels no long-range field, and it sets where the ions near the interface end up, and so the interface's dipole. Melting eight pairs again in r²SCAN moved their mean barriers by up to 0.7 eV, and the standard errors leave that out.", "A stack has a gap if r²SCAN gives it over 0.3 eV at its one k-point. The others are averaged in, and the mean is unsound if they are the majority.", "By our own rule, a cell is partly crystallised if its cations' strongest Bragg peak is over half a perfect crystal's. Glassy ones have 0.15 to 0.4 of it, and some lie between.", "The hybrid's gaps of these glasses can miss those of real films by about 2 eV either way. Silica's is 9.9 eV against a measured 8.9 (Afanas'ev and Stesmans, 2000)."], "against_photoemission": "This very pair wasn't compared. In the check's HfO₂ on Si, the insulator's conduction edge over the channel's valence edge is 0.65 eV below the median of 3 series of measurements (whose values span 0.1 eV), and the barrier for holes is 1.12 eV above the median of 6 series of measurements (whose values span 0.6 eV). In the check's Hf₀.₇Si₀.₃O₂ on Si, the insulator's conduction edge over the channel's valence edge is 0.37 eV below the median of 2 series of measurements (whose values span 0.5 eV), and the barrier for holes is 1.20 eV above the median of 2 series of measurements (whose values span 0.6 eV). In the check's Hf₀.₉Si₀.₁O₂ on Si, the insulator's conduction edge over the channel's valence edge is 0.25 eV below one group's measured value, and the barrier for holes is 0.63 eV above one group's measured value. This design may miss by another amount.", "this_stack": {"electron_barrier_ev": 1.269, "hole_barrier_ev": 3.369, "r2scan_gap_at_one_k_point_ev": 1.25}, "mean_of_all_stacks": {"electron_barrier_ev": 1.02, "hole_barrier_ev": 3.621, "percent_with_a_gap": 100.0}, "partly_crystallised": false, "strongest_bragg_peak_of_the_cations": 0.223, "mean_atom_of_the_channel_faces": {"bonds_to_insulator_anions": 2.0, "bonds_to_insulator_cations": 0.0, "bonds_along_the_face": 0.0, "share_with_under_four_bonds": 0.0}, "largest_force_left_ev_angstrom": 0.081, "quench_ps": 13.8, "structure_from_learned_potential": {"lattice_angstrom": [[10.88, 0.0, 0.0], [0.0, 10.88, 0.0], [0.0, 0.0, 29.462]], "sites_fractional": [["Si", 0.0343, 0.0219, 0.462], ["Si", 0.2394, 0.2348, 0.4613], ["Si", 0.9842, 0.4874, 0.4619], ["Si", 0.2779, 0.7697, 0.4616], ["Si", 0.4753, 0.9775, 0.4524], ["Si", 0.7765, 0.2837, 0.4626], ["Si", 0.5224, 0.5179, 0.4618], ["Si", 0.7197, 0.7371, 0.4636], ["Si", 0.1251, 0.3756, 0.4167], ["Si", 0.3705, 0.127, 0.4119], ["Si", 0.1304, 0.874, 0.4161], ["Si", 0.3772, 0.6224, 0.4161], ["Si", 0.6289, 0.3771, 0.4154], ["Si", 0.8783, 0.1267, 0.42], ["Si", 0.624, 0.8713, 0.4119], ["Si", 0.8733, 0.6323, 0.4188], ["Si", 0.0002, 0.2496, 0.3703], ["Si", 0.2482, 0.9992, 0.3676], ["Si", 1.0, 0.7511, 0.371], ["Si", 0.2495, 0.4996, 0.3703], ["Si", 0.5026, 0.2517, 0.3695], ["Si", 0.7533, 0.0031, 0.3709], ["Si", 0.4981, 0.7465, 0.3678], ["Si", 0.7528, 0.5048, 0.3698], ["Si", 0.125, 0.125, 0.3231], ["Si", 0.375, 0.375, 0.3231], ["Si", 0.125, 0.625, 0.3231], ["Si", 0.375, 0.875, 0.3231], ["Si", 0.625, 0.125, 0.3231], ["Si", 0.875, 0.375, 0.3231], ["Si", 0.625, 0.625, 0.3231], ["Si", 0.875, 0.875, 0.3231], ["Si", 0.0, 0.0, 0.277], ["Si", 0.25, 0.25, 0.277], ["Si", 0.0, 0.5, 0.277], ["Si", 0.25, 0.75, 0.277], ["Si", 0.5, 0.0, 0.277], ["Si", 0.75, 0.25, 0.277], ["Si", 0.5, 0.5, 0.277], ["Si", 0.75, 0.75, 0.277], ["Si", 0.125, 0.375, 0.2308], ["Si", 0.375, 0.125, 0.2308], ["Si", 0.125, 0.875, 0.2308], ["Si", 0.375, 0.625, 0.2308], ["Si", 0.625, 0.375, 0.2308], ["Si", 0.875, 0.125, 0.2308], ["Si", 0.625, 0.875, 0.2308], ["Si", 0.875, 0.625, 0.2308], ["Si", 0.0, 0.25, 0.1846], ["Si", 0.25, 0.0, 0.1846], ["Si", 0.0, 0.75, 0.1846], ["Si", 0.25, 0.5, 0.1846], ["Si", 0.5, 0.25, 0.1846], ["Si", 0.75, 0.0, 0.1846], ["Si", 0.5, 0.75, 0.1846], ["Si", 0.75, 0.5, 0.1846], ["Si", 0.125, 0.125, 0.1385], ["Si", 0.375, 0.375, 0.1385], ["Si", 0.125, 0.625, 0.1385], ["Si", 0.375, 0.875, 0.1385], ["Si", 0.625, 0.125, 0.1385], ["Si", 0.875, 0.375, 0.1385], ["Si", 0.625, 0.625, 0.1385], ["Si", 0.875, 0.875, 0.1385], ["Si", 0.0018, 0.0013, 0.0918], ["Si", 0.2499, 0.2465, 0.0938], ["Si", 0.9966, 0.5053, 0.0929], ["Si", 0.2536, 0.7455, 0.0903], ["Si", 0.5021, 0.001, 0.0927], ["Si", 0.7495, 0.247, 0.0904], ["Si", 0.5065, 0.4977, 0.0888], ["Si", 0.7474, 0.7499, 0.0901], ["Si", 0.1277, 0.3795, 0.0513], ["Si", 0.3708, 0.1186, 0.0477], ["Si", 0.1255, 0.8742, 0.0462], ["Si", 0.3866, 0.628, 0.0411], ["Si", 0.6251, 0.3611, 0.04], ["Si", 0.8775, 0.1242, 0.0436], ["Si", 0.6294, 0.8869, 0.044], ["Si", 0.8723, 0.6223, 0.0431], ["Si", 0.9939, 0.2713, 0.0045], ["Si", 0.267, 0.9794, 0.9991], ["Si", 0.979, 0.7743, 0.0007], ["Si", 0.274, 0.4712, 0.0038], ["Si", 0.4674, 0.2494, 0.9962], ["Si", 0.7749, 0.9854, 0.9932], ["Si", 0.4888, 0.789, 0.996], ["Si", 0.7729, 0.4705, 0.9962], ["O", 0.9984, 0.7638, 0.6652], ["O", 0.9297, 0.3012, 0.6352], ["Hf", 0.0001, 0.461, 0.7336], ["Hf", 0.9844, 0.1368, 0.7688], ["O", 0.873, 0.873, 0.9852], ["O", 0.6141, 0.9899, 0.7316], ["O", 0.6328, 0.1791, 0.865], ["O", 0.5944, 0.2423, 0.7666], ["O", 0.0122, 0.9712, 0.514], ["Hf", 0.6269, 0.7779, 0.887], ["O", 0.7364, 0.8016, 0.5122], ["O", 0.0236, 0.4396, 0.805], ["O", 0.6949, 0.9271, 0.8448], ["O", 0.4905, 0.2186, 0.5748], ["O", 0.2718, 0.6818, 0.5994], ["Ta", 0.0151, 0.8653, 0.8409], ["O", 0.8889, 0.3705, 0.978], ["O", 0.3237, 0.6881, 0.6805], ["O", 0.2787, 0.1262, 0.741], ["O", 0.052, 0.7354, 0.5858], ["Hf", 0.3628, 0.6953, 0.8439], ["O", 0.8097, 0.4019, 0.8592], ["Hf", 0.4681, 0.2315, 0.8829], ["O", 0.9169, 0.0083, 0.7182], ["O", 0.3737, 0.8806, 0.9842], ["O", 0.7886, 0.6968, 0.5983], ["O", 0.4768, 0.1768, 0.9483], ["O", 0.0088, 0.5174, 0.5954], ["O", 0.1456, 0.9685, 0.863], ["O", 0.1672, 0.8493, 0.7102], ["O", 0.9155, 0.7747, 0.796], ["O", 0.0604, 0.9605, 0.7834], ["O", 0.0453, 0.7269, 0.9555], ["Ta", 0.9216, 0.6409, 0.6285], ["O", 0.577, 0.652, 0.6746], ["O", 0.7198, 0.9056, 0.6378], ["O", 0.6246, 0.6233, 0.4715], ["Ta", 0.7529, 0.9707, 0.6926], ["Hf", 0.2304, 0.2878, 0.7053], ["O", 0.2069, 0.5079, 0.9575], ["Hf", 0.1434, 0.1281, 0.9012], ["O", 0.8814, 0.384, 0.4771], ["Ta", 0.6205, 0.1223, 0.5427], ["O", 0.8711, 0.5555, 0.6831], ["O", 0.7588, 0.6559, 0.8685], ["O", 0.6102, 0.7391, 0.7707], ["Hf", 0.6409, 0.4873, 0.8859], ["O", 0.2361, 0.536, 0.8513], ["Hf", 0.4727, 0.1408, 0.7329], ["O", 0.3793, 0.8773, 0.4745], ["O", 0.9009, 0.9226, 0.8791], ["O", 0.4667, 0.1152, 0.6659], ["Hf", 0.9527, 0.3471, 0.9074], ["O", 0.0913, 0.9677, 0.6117], ["O", 0.8375, 0.3419, 0.7302], ["Hf", 0.7347, 0.3446, 0.7898], ["Hf", 0.6973, 0.6313, 0.7264], ["Hf", 0.6778, 0.8394, 0.5753], ["O", 0.5271, 0.7383, 0.5872], ["Hf", 0.4592, 0.4287, 0.7721], ["O", 0.3665, 0.3277, 0.8247], ["Hf", 0.2559, 0.033, 0.806], ["O", 0.4785, 0.4696, 0.5112], ["O", 0.7382, 0.0347, 0.9425], ["O", 0.4396, 0.0282, 0.7898], ["O", 0.3678, 0.3606, 0.9912], ["O", 0.5921, 0.4277, 0.823], ["Hf", 0.1436, 0.6265, 0.914], ["Hf", 0.1772, 0.8141, 0.6396], ["Hf", 0.9078, 0.5873, 0.835], ["O", 0.7226, 0.5106, 0.9473], ["O", 0.9904, 0.5199, 0.8951], ["Ta", 0.1075, 0.0582, 0.5595], ["O", 0.1175, 0.4349, 0.6777], ["O", 0.6773, 0.389, 0.638], ["O", 0.1387, 0.1275, 0.4778], ["O", 0.834, 0.1761, 0.8028], ["O", 0.8006, 0.8029, 0.7148], ["Ta", 0.4477, 0.6456, 0.6318], ["O", 0.5041, 0.3914, 0.9085], ["O", 0.5222, 0.6282, 0.8738], ["O", 0.4398, 0.4877, 0.6105], ["O", 0.3119, 0.1241, 0.8678], ["O", 0.0562, 0.216, 0.567], ["O", 0.4825, 0.8408, 0.8487], ["O", 0.2741, 0.819, 0.7968], ["O", 0.4112, 0.3194, 0.7184], ["O", 0.2195, 0.4507, 0.5688], ["O", 0.7466, 0.0216, 0.5583], ["Ta", 0.1481, 0.6153, 0.5551], ["O", 0.0564, 0.2361, 0.9561], ["Hf", 0.7793, 0.0763, 0.8776], ["O", 0.5469, 0.0515, 0.4929], ["O", 0.5711, 0.773, 0.9499], ["Hf", 0.9851, 0.8245, 0.733], ["O", 0.0485, 0.5493, 0.5058], ["O", 0.0523, 0.2634, 0.7291], ["O", 0.7091, 0.2437, 0.5102], ["O", 0.2394, 0.2472, 0.6379], ["O", 0.2235, 0.4159, 0.7602], ["Hf", 0.2519, 0.7008, 0.7421], ["Hf", 0.5792, 0.9031, 0.7938], ["O", 0.0558, 0.7042, 0.8558], ["Ta", 0.1947, 0.3846, 0.8248], ["O", 0.1305, 0.3172, 0.8826], ["Hf", 0.0961, 0.3519, 0.6134], ["O", 0.2292, 0.7103, 0.509], ["O", 0.529, 0.9849, 0.581], ["O", 0.0767, 0.6412, 0.7441], ["O", 0.9402, 0.1658, 0.8869], ["O", 0.2802, 0.7372, 0.8993], ["O", 0.2783, 0.0697, 0.5607], ["O", 0.6176, 0.4721, 0.7407], ["O", 0.3829, 0.6004, 0.7787], ["O", 0.3071, 0.2875, 0.5053], ["Hf", 0.3928, 0.3753, 0.5571], ["O", 0.7354, 0.1379, 0.672], ["Ta", 0.3993, 0.0615, 0.6113], ["Ta", 0.7863, 0.3036, 0.6678], ["O", 0.3274, 0.9225, 0.6344], ["O", 0.8289, 0.5404, 0.7747], ["O", 0.2063, 0.0418, 0.9548], ["O", 0.13, 0.1801, 0.8111]]}, "structure_after_r2scan": {"lattice_angstrom": [[10.88, 0.0, 0.0], [0.0, 10.88, 0.0], [0.0, 0.0, 29.462]], "sites_fractional": [["Si", 0.0315, 0.0219, 0.4611], ["Si", 0.236, 0.2344, 0.4614], ["Si", 0.9804, 0.487, 0.4618], ["Si", 0.2761, 0.7699, 0.4615], ["Si", 0.4721, 0.9768, 0.4529], ["Si", 0.774, 0.2845, 0.4628], ["Si", 0.5226, 0.5202, 0.4609], ["Si", 0.7175, 0.7384, 0.4642], ["Si", 0.123, 0.3762, 0.4173], ["Si", 0.3691, 0.1275, 0.4127], ["Si", 0.1287, 0.8739, 0.4162], ["Si", 0.3759, 0.6234, 0.4162], ["Si", 0.6276, 0.3776, 0.4154], ["Si", 0.8759, 0.1275, 0.4203], ["Si", 0.6225, 0.8724, 0.4128], ["Si", 0.8716, 0.6337, 0.4195], ["Si", 0.9996, 0.2495, 0.3703], ["Si", 0.248, 0.9989, 0.3677], ["Si", 0.9992, 0.7502, 0.3707], ["Si", 0.2489, 0.4991, 0.3703], ["Si", 0.5019, 0.2511, 0.3694], ["Si", 0.7523, 0.0025, 0.3708], ["Si", 0.498, 0.747, 0.3679], ["Si", 0.7525, 0.5051, 0.3699], ["Si", 0.125, 0.125, 0.3231], ["Si", 0.375, 0.375, 0.3231], ["Si", 0.125, 0.625, 0.3231], ["Si", 0.375, 0.875, 0.3231], ["Si", 0.625, 0.125, 0.3231], ["Si", 0.875, 0.375, 0.3231], ["Si", 0.625, 0.625, 0.3231], ["Si", 0.875, 0.875, 0.3231], ["Si", 0.0, 0.0, 0.277], ["Si", 0.25, 0.25, 0.277], ["Si", 0.0, 0.5, 0.277], ["Si", 0.25, 0.75, 0.277], ["Si", 0.5, 0.0, 0.277], ["Si", 0.75, 0.25, 0.277], ["Si", 0.5, 0.5, 0.277], ["Si", 0.75, 0.75, 0.277], ["Si", 0.125, 0.375, 0.2308], ["Si", 0.375, 0.125, 0.2308], ["Si", 0.125, 0.875, 0.2308], ["Si", 0.375, 0.625, 0.2308], ["Si", 0.625, 0.375, 0.2308], ["Si", 0.875, 0.125, 0.2308], ["Si", 0.625, 0.875, 0.2308], ["Si", 0.875, 0.625, 0.2308], ["Si", 0.0, 0.25, 0.1846], ["Si", 0.25, 0.0, 0.1846], ["Si", 0.0, 0.75, 0.1846], ["Si", 0.25, 0.5, 0.1846], ["Si", 0.5, 0.25, 0.1846], ["Si", 0.75, 0.0, 0.1846], ["Si", 0.5, 0.75, 0.1846], ["Si", 0.75, 0.5, 0.1846], ["Si", 0.125, 0.125, 0.1385], ["Si", 0.375, 0.375, 0.1385], ["Si", 0.125, 0.625, 0.1385], ["Si", 0.375, 0.875, 0.1385], ["Si", 0.625, 0.125, 0.1385], ["Si", 0.875, 0.375, 0.1385], ["Si", 0.625, 0.625, 0.1385], ["Si", 0.875, 0.875, 0.1385], ["Si", 0.002, 0.0005, 0.0922], ["Si", 0.2492, 0.2471, 0.0944], ["Si", 0.996, 0.5054, 0.0931], ["Si", 0.2535, 0.7455, 0.0909], ["Si", 0.5013, 0.0014, 0.0932], ["Si", 0.7501, 0.2464, 0.0913], ["Si", 0.5053, 0.4982, 0.0893], ["Si", 0.7475, 0.7497, 0.0906], ["Si", 0.1276, 0.3801, 0.0517], ["Si", 0.368, 0.1179, 0.0485], ["Si", 0.1246, 0.8728, 0.0469], ["Si", 0.3852, 0.6283, 0.0414], ["Si", 0.6239, 0.3603, 0.0417], ["Si", 0.8771, 0.1232, 0.0443], ["Si", 0.6285, 0.8862, 0.045], ["Si", 0.8703, 0.6213, 0.043], ["Si", 0.9932, 0.2712, 0.006], ["Si", 0.2649, 0.9789, 0.0005], ["Si", 0.9781, 0.7731, 0.002], ["Si", 0.2741, 0.471, 0.0046], ["Si", 0.4672, 0.2497, 0.9991], ["Si", 0.7741, 0.9831, 0.995], ["Si", 0.4868, 0.7898, 0.9979], ["Si", 0.7696, 0.4677, 0.9978], ["O", 0.9942, 0.7628, 0.6654], ["O", 0.9279, 0.3008, 0.6355], ["Hf", 0.0053, 0.4576, 0.7351], ["Hf", 0.9793, 0.1334, 0.7698], ["O", 0.8733, 0.8726, 0.9859], ["O", 0.6116, 0.9921, 0.7342], ["O", 0.6287, 0.1773, 0.8677], ["O", 0.5892, 0.2458, 0.7685], ["O", 0.0076, 0.9692, 0.5129], ["Hf", 0.621, 0.7755, 0.8884], ["O", 0.7318, 0.8045, 0.513], ["O", 0.0149, 0.4393, 0.807], ["O", 0.6885, 0.9254, 0.8464], ["O", 0.4843, 0.2235, 0.5755], ["O", 0.2656, 0.6859, 0.6005], ["Ta", 0.0132, 0.8628, 0.8415], ["O", 0.8863, 0.3688, 0.9802], ["O", 0.3243, 0.6904, 0.6814], ["O", 0.2746, 0.1225, 0.7428], ["O", 0.0443, 0.7349, 0.5854], ["Hf", 0.3577, 0.69, 0.8446], ["O", 0.8047, 0.4002, 0.8602], ["Hf", 0.4634, 0.2254, 0.8861], ["O", 0.9121, 0.0053, 0.7197], ["O", 0.3729, 0.8819, 0.9849], ["O", 0.7822, 0.7005, 0.5994], ["O", 0.4799, 0.177, 0.9509], ["O", 0.0061, 0.5166, 0.5966], ["O", 0.1413, 0.968, 0.8641], ["O", 0.1616, 0.8492, 0.7103], ["O", 0.9137, 0.7725, 0.7962], ["O", 0.0573, 0.9589, 0.7843], ["O", 0.0454, 0.7265, 0.9566], ["Ta", 0.9163, 0.6416, 0.6283], ["O", 0.5744, 0.6516, 0.6741], ["O", 0.713, 0.9089, 0.6392], ["O", 0.625, 0.623, 0.4735], ["Ta", 0.7476, 0.9737, 0.6938], ["Hf", 0.2252, 0.28, 0.7051], ["O", 0.2064, 0.5057, 0.9579], ["Hf", 0.1363, 0.1263, 0.9029], ["O", 0.8784, 0.3842, 0.4784], ["Ta", 0.6141, 0.1252, 0.5434], ["O", 0.8684, 0.5533, 0.6829], ["O", 0.7522, 0.6532, 0.8702], ["O", 0.6026, 0.7372, 0.77], ["Hf", 0.6347, 0.4849, 0.8869], ["O", 0.2298, 0.5313, 0.8523], ["Hf", 0.4693, 0.1409, 0.7354], ["O", 0.377, 0.8767, 0.4756], ["O", 0.8971, 0.9205, 0.8788], ["O", 0.4621, 0.1167, 0.6687], ["Hf", 0.9476, 0.3463, 0.9089], ["O", 0.0844, 0.9683, 0.6101], ["O", 0.8382, 0.3436, 0.7319], ["Hf", 0.7349, 0.3461, 0.7908], ["Hf", 0.6946, 0.6316, 0.7259], ["Hf", 0.6729, 0.8437, 0.576], ["O", 0.5208, 0.7451, 0.5878], ["Hf", 0.4628, 0.4285, 0.772], ["O", 0.3596, 0.3274, 0.8222], ["Hf", 0.2518, 0.0324, 0.8072], ["O", 0.4754, 0.4706, 0.5101], ["O", 0.7351, 0.0316, 0.944], ["O", 0.4356, 0.0264, 0.7919], ["O", 0.3699, 0.362, 0.9917], ["O", 0.592, 0.4334, 0.8226], ["Hf", 0.1394, 0.6233, 0.9151], ["Hf", 0.1712, 0.8187, 0.6391], ["Hf", 0.9016, 0.5863, 0.8362], ["O", 0.7164, 0.5012, 0.9483], ["O", 0.9841, 0.5186, 0.8974], ["Ta", 0.1034, 0.0591, 0.5577], ["O", 0.1183, 0.4273, 0.6773], ["O", 0.676, 0.3882, 0.6378], ["O", 0.1359, 0.1266, 0.479], ["O", 0.8303, 0.1757, 0.804], ["O", 0.7959, 0.8027, 0.7155], ["Ta", 0.4438, 0.6487, 0.6316], ["O", 0.4936, 0.3901, 0.9062], ["O", 0.5155, 0.6262, 0.8764], ["O", 0.4361, 0.4917, 0.6098], ["O", 0.3054, 0.1254, 0.8691], ["O", 0.0526, 0.2167, 0.5669], ["O", 0.4778, 0.8355, 0.8489], ["O", 0.269, 0.8169, 0.7977], ["O", 0.4014, 0.319, 0.7209], ["O", 0.2165, 0.4526, 0.5694], ["O", 0.7396, 0.0243, 0.56], ["Ta", 0.1431, 0.6162, 0.5549], ["O", 0.0551, 0.2382, 0.9571], ["Hf", 0.7754, 0.0729, 0.8795], ["O", 0.5408, 0.05, 0.4946], ["O", 0.5688, 0.7719, 0.9515], ["Hf", 0.9799, 0.8229, 0.7332], ["O", 0.043, 0.5495, 0.5064], ["O", 0.0471, 0.252, 0.7276], ["O", 0.7037, 0.2445, 0.5102], ["O", 0.2388, 0.2388, 0.6373], ["O", 0.1983, 0.4106, 0.7593], ["Hf", 0.2486, 0.7025, 0.7419], ["Hf", 0.5744, 0.9001, 0.7951], ["O", 0.0498, 0.7014, 0.8572], ["Ta", 0.1891, 0.3798, 0.8251], ["O", 0.1232, 0.3156, 0.8828], ["Hf", 0.0941, 0.3512, 0.6127], ["O", 0.2271, 0.709, 0.5091], ["O", 0.5221, 0.9926, 0.584], ["O", 0.0747, 0.6386, 0.7437], ["O", 0.9348, 0.1635, 0.8891], ["O", 0.2741, 0.7352, 0.899], ["O", 0.274, 0.0683, 0.5607], ["O", 0.6163, 0.4705, 0.7388], ["O", 0.3734, 0.5938, 0.779], ["O", 0.3017, 0.2876, 0.506], ["Hf", 0.3897, 0.3787, 0.5558], ["O", 0.7359, 0.1419, 0.6751], ["Ta", 0.3907, 0.0705, 0.6131], ["Ta", 0.7865, 0.308, 0.6688], ["O", 0.3179, 0.9312, 0.6364], ["O", 0.8205, 0.5419, 0.7764], ["O", 0.2024, 0.0408, 0.956], ["O", 0.1242, 0.1795, 0.8119]]}, "definitions": "The barrier for holes is the channel's valence edge less the insulator's, and that for electrons is the insulator's conduction edge less the channel's. By our own rule, the glass's valence edge passes over one filled level for every 20 anions, which in oxides usually puts it 0.2 to 0.7 eV under the highest, and with nitrogen can put it further. Its conduction edge passes over up to as many empty levels that are spread over fewer than ten atoms.", "run_times": ["r²SCAN and HSE06 on the channel's crystal in our DFT code (8 atoms): 26 s on 16 vCPUs (Intel Xeon).", "melt, quench and vibrations of the glass with PET-MAD, 6 runs (104 atoms): 1,465 to 3,469 s each on 4 vCPUs (AMD EPYC, Intel Xeon).", "r²SCAN relaxation of the glass in our DFT code, 6 runs (104 atoms): 164 to 480 s each on 16 vCPUs (AMD EPYC).", "levels of the glass in our DFT code, once with HSE06 and twice with dielectric-dependent PBE0, 6 runs (104 atoms): 425 to 805 s each on 16 vCPUs (AMD EPYC, Intel Xeon).", "melt and quench of the insulator on the channel with PET-MAD, 10 runs (211 atoms): 622 to 1,787 s each on 16 vCPUs (AMD EPYC, Intel Xeon).", "r²SCAN relaxation of the stack in our DFT code, 10 runs (211 atoms): 132 to 311 s each on 16 vCPUs (AMD EPYC, Intel Xeon)."]}